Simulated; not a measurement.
{"molecule": "CHFCl2", "what": "The cross section and rate for the ionisation of dichlorofluoromethane by electrons, with its polarisability, in the gas", "formula": "CHCl2F", "about": "Each species is calculated as one molecule in vacuum, in its lowest form found. Molecules are chosen to fill series, and some have never been made.", "series": ["The ions of MHFCl2, in the gas", "The ions of CFCl2X, in the gas", "The ions of CHCl2X, in the gas", "The ions of CHFX2, in the gas", "The ions of CHFClₙ, in the gas"], "method": {"structure": "The lowest form found of the neutral, a singlet, from starts that the learned potential OrbMol-v2 proposed. It was relaxed in ωB97X-D3(BJ), in PySCF.", "cross_section": "The binary-encounter-Bethe (BEB) model of Kim and Rudd (Phys. Rev. A 50, 3954), a formula with no fitted constant, on the binding and kinetic energies of Hartree–Fock orbitals from PySCF 2.15.1. Those are in def2-TZVP. The level with the largest share (94%) of the orbital that ωB97X-D3(BJ)'s ion lacks is moved to ωB97M-V's vertical ionisation energy, as is any that lies above that, and the others keep Hartree–Fock's energies, which are often too deep. The rates depend strongly on those levels, so they're rougher than the peak. It's the total over all the ions that a collision gives, but leaves out excitation followed by autoionisation. Orbitals of like energies are listed together. Atoms beyond Ne have that basis uncontracted, and SBKJC core potentials, after Huo and Kim (Chem. Phys. Lett. 319, 576). Ionisation from those cores is left out.", "on_G₀W₀'s_levels": "The same sum, on ωB97X-D3(BJ)'s orbitals in that basis, with their binding energies from PySCF's G₀W₀ (density-fitted, by analytic continuation), and with no level moved. Each estimates a band of the photoelectron spectrum, without spin–orbit coupling, though beyond about 20 eV a real band often breaks up into satellites. Levels that DFT puts deeper than 40 eV only keep DFT's energies, and are marked so. A level's make-up is Löwdin's, in the free atoms' orbitals.", "dipole_and_polarisability": "ωB97M-V without its VV10 term, in PySCF, with all electrons in x2c-TZVPPall and diffuse functions. The polarisability is the electronic part alone, from the dipole in small static fields."}, "checks_against_measurements": ["On 13 measured peak cross sections of main-group molecules (etchants, CO2 and halides of Si, Ga, Ge and Sn), BEB on Hartree–Fock's levels is off by a mean of 1.54 Å² (20.6%), and it misses the limits that were set beforehand (20% in values, 50% in their differences, and 85% of those with the right sign). Its mean signed error is -9.8%, and its largest is 3.71 Å². Its differences between related molecules are 38% off, and 10 of the 11 that are clearly not zero have the right sign. On those 13, BEB on G₀W₀'s levels is off by 22.7%, and misses the limits too. On 7 more (alcohols, oxides of nitrogen and C2H2), which are too few to judge, the two are off by 12.5% and 20.6%, or 16.1% and 19.5% with a rough value for SiMe4.", "The rates, and the cross sections away from the peak, aren't checked.", "On 240 measured photoelectron bands up to 20 eV, of 50 small closed-shell molecules with no metal (matched in order), G₀W₀ is off by a mean of 0.24 eV (1.6%) and at most 1.0 eV, which passes the limit of 3% that was set beforehand. On 58 measured first bands of closed shells, many with heavy atoms, G₀W₀ is off by a mean of 0.15 eV (1.3%) and at most 0.5 eV, which passes the limit of 3% that was set beforehand. Radicals' aren't checked.", "On 16 measured polarisabilities (of hydrides, halides, three metallocenes and OsO4), ωB97M-V is off by a mean of 0.31 Å³ (3.6%), which passes the limit of 6% that was set beforehand, as do its trends. Its mean signed error is -2.2%, and its largest is 0.93 Å³. Its differences between related molecules are 11% off, and 23 of the 23 that are clearly not zero have the right sign."], "vertical_ionisation_energy_eV": {"ωB97M-V": 11.79, "PBE0-D3(BJ)": 11.55, "r²SCAN-D4": 11.39, "B2GP-PLYP-D3(BJ)": 11.75, "CCSD(T)": 11.9}, "Hartree–Fock_orbitals_[binding_eV,kinetic_eV,electrons]": [[12.5, 26.1, 2, "moved to the ionisation energy"], [13.0, 26.6, 4], [13.8, 27.5, 2], [15.6, 43.5, 2], [16.5, 50.3, 2], [19.7, 58.6, 2], [20.1, 68.7, 2], [21.2, 59.1, 2], [24.9, 48.9, 2], [30.4, 16.5, 2], [32.8, 24.3, 2], [45.3, 99.1, 2], [311.8, 436.4, 2], [716.7, 1013.4, 2]], "BEB_cross_section_Å²": {"12 eV": 0.0197, "15 eV": 0.708, "20 eV": 2.43, "30 eV": 5.22, "50 eV": 7.83, "70 eV": 8.56, "100 eV": 8.54, "200 eV": 6.99, "500 eV": 4.2, "1000 eV": 2.57}, "its_peak": {"eV": 82, "Å²": 8.64}, "BEB_rate_coefficient_for_Maxwellian_electrons_m³_per_s": {"kT = 2 eV": {"value": 9.1e-17, "with_the_methods'_highest_and_lowest_ionisation_energies": [8.9e-17, 1e-16]}, "kT = 3 eV": {"value": 1e-15, "with_the_methods'_highest_and_lowest_ionisation_energies": [1e-15, 1.1e-15]}, "kT = 5 eV": {"value": 8.4e-15, "with_the_methods'_highest_and_lowest_ionisation_energies": [8.3e-15, 8.8e-15]}, "kT = 10 eV": {"value": 5.1e-14, "with_the_methods'_highest_and_lowest_ionisation_energies": [5.1e-14, 5.2e-14]}}, "on_G₀W₀'s_levels": {"G₀W₀_levels_[binding_eV,kinetic_eV,electrons,make-up]": [[12.0, 26.9, 2, "99% Cl 3p"], [12.4, 28.1, 4, "90% Cl 3p"], [13.1, 30.3, 2, "89% Cl 3p"], [14.6, 56.8, 2, "45% Cl 3p, 44% F 2p"], [15.0, 63.5, 2, "58% F 2p, 26% Cl 3p"], [17.9, 51.9, 4, "42% F 2p, 28% Cl 3p"], [19.2, 55.5, 2, "45% F 2p, 32% C 2p"], [22.4, 49.0, 2, "24% Cl 3s, 22% F 2p"], [25.9, 16.7, 2, "79% Cl 3s, 20% C 2p"], [28.4, 25.6, 2, "57% Cl 3s, 20% C 2s"], [39.2, 97.9, 2, "76% F 2s"], [285.3, 435.9, 2, "100% C 1s", "DFT's"], [674.9, 1012.8, 2, "100% F 1s", "DFT's"]], "BEB_cross_section_Å²": {"12 eV": 0.0036, "15 eV": 0.885, "20 eV": 2.85, "30 eV": 5.94, "50 eV": 8.77, "70 eV": 9.51, "100 eV": 9.43, "200 eV": 7.68, "500 eV": 4.59, "1000 eV": 2.8}, "its_peak": {"eV": 80, "Å²": 9.58}, "BEB_rate_coefficient_for_Maxwellian_electrons_m³_per_s": {"kT = 2 eV": 1.1e-16, "kT = 3 eV": 1.2e-15, "kT = 5 eV": 9.8e-15, "kT = 10 eV": 5.8e-14}, "agreement": "Its first level, at 11.96 eV, is 1% above ωB97M-V's vertical ionisation energy without its spin–orbit shift. Its peak is 11% above that on Hartree–Fock's levels, and its rate at kT = 3 eV is 20% above theirs."}, "in_ωB97M-V": {"dipole_moment_D": 1.26, "mean_polarisability_Å³": 6.58}, "atoms_in_ωB97X-D3(BJ)_Å": "C 0.000 0.000 0.000; H -0.531 -0.944 -0.086; F -0.879 1.019 -0.106; Cl 0.784 0.065 1.572; Cl 1.176 0.106 -1.303", "run_times": ["ωB97X-D3(BJ) relaxations of a neutral species, with its vibrations, and its single points in four functionals and with spin–orbit coupling, and its ions at that structure, its Hartree–Fock orbitals and its dipole in small fields, in PySCF (5 atoms): 154 s on 4 vCPUs (Intel Xeon).", "ωB97X-D3(BJ) single points of a neutral and its cation, with the neutral's Hartree–Fock orbitals and G0W0 levels, in PySCF (5 atoms): 26 s on 4 vCPUs (AMD EPYC)."]}